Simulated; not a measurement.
{"material": "amorphous Ga₀.₅Zr₀.₅O₁.₅N₀.₁₇ on GaN", "family": "amorphous insulators on GaN and silicon carbide", "design": {"channel": "GaN", "host": "Zr", "guest": "Ga", "share": 0.5, "nitrogen": 0.1}, "what": "one periodic stack of amorphous Ga₀.₅Zr₀.₅O₁.₅N₀.₁₇ and GaN(0001), with two interfaces", "formula": "Ga142Zr22H18N128O74", "method": "Quenched from the melt with the learned potential PET-MAD, and partly relaxed in r²SCAN with the channel's inner planes held. The barriers use this stack's line-up, HSE06 edges for the channel, and dielectric-dependent PBE0 edges for the vibrating glass. The channel is two mirrored halves, whose backs are capped with hydrogen and face each other across a gap.", "check_against_measurements": {"summary": "Barriers for holes were compared with 18 photoemission values from three groups, mostly of simple oxides on GaN. A change of insulator within one group's values was 0.63 eV off, against 1.03 eV for predicting no change, but among the metal oxides alone it was hardly better than predicting no change. Barriers for electrons failed the same check (1.6 eV off, no better than no change), and oxynitrides, the interface's own dipole and the other properties are unchecked.", "properties": {"barrier for holes": {"bar": "missed, with an error in a change of 0.63 eV, where 0.5 was allowed and predicting no change gives 1.03", "least_change_taken_as_resolved": "0.65 eV"}}, "failed": {"barrier for electrons": "an error in a change of 1.63 eV, against a bar of 0.50 and 1.60 for predicting no change"}}, "known_limit": "Against 12 measured cases on GaN and SiC, ten of this method's conduction edges were within about 0.8 eV, as often high as low. MgO's was about 3 eV too low, and that of an oxide of Al and Ti 1.5 eV too high. So a change in the barrier for electrons between insulators was no better than predicting none.", "caveats": ["By our own rule, a cell is partly crystallised if its cations' strongest Bragg peak is over half a perfect crystal's. Glassy ones have 0.15 to 0.4 of it, and some lie between.", "The hybrid's gaps of these glasses can miss those of real films by about 2 eV either way. Silica's is 9.9 eV against a measured 8.9 (Afanas'ev and Stesmans, 2000), and MgO's barriers on GaN are 2.3 eV for holes and 0.1 for electrons, against a measured 1.2 and 2.8 (Supardan and colleagues, 2019)."], "against_photoemission": "This very pair wasn't compared. In the check's Ga₂O₃ on GaN, the insulator's conduction edge over the channel's valence edge is 0.38 eV below one group's measured value, and the barrier for holes is within 0.1 eV of one group's measured value. In the check's ZrO₂ on GaN, the insulator's conduction edge over the channel's valence edge is 0.32 eV below one group's measured value, and the barrier for holes is 0.75 eV above one group's measured value. Nitrogen moves the valence edge, and this design may miss by another amount.", "quench_ps": 14.4, "partly_crystallised": false, "strongest_bragg_peak_of_the_cations": 0.443, "barriers_ev": {"electrons": 1.264, "holes": 0.723}, "r2scan_gap_at_one_k_point_ev": 1.906, "largest_force_left_ev_angstrom": 0.044, "structure_from_learned_potential": {"lattice_angstrom": [[9.567, 5.524, 0.0], [-9.567, 5.524, 0.0], [0.0, 0.0, 46.984]], "sites_fractional": [["Ga", 0.0009, 0.5048, 0.5994], ["Ga", 0.1668, 0.8328, 0.5962], ["Ga", 0.0007, 0.0027, 0.5957], ["Ga", 0.1664, 0.3345, 0.5964], ["Ga", 0.334, 0.6686, 0.5946], ["Ga", 0.3308, 0.1671, 0.5973], ["Ga", 0.5005, 0.5024, 0.5966], ["Ga", 0.6673, 0.838, 0.5959], ["Ga", 0.4977, 0.0024, 0.5964], ["Ga", 0.6651, 0.3375, 0.6006], ["Ga", 0.8337, 0.6689, 0.598], ["Ga", 0.8365, 0.1731, 0.598], ["N", 0.1656, 0.666, 0.5828], ["N", 0.3321, 0.0027, 0.5832], ["N", 0.1672, 0.1679, 0.5829], ["N", 0.3335, 0.5002, 0.5829], ["N", 0.5005, 0.8372, 0.5825], ["N", 0.4986, 0.3336, 0.5846], ["N", 0.668, 0.6695, 0.5835], ["N", 0.8346, 0.0055, 0.5832], ["N", 0.6674, 0.1724, 0.5848], ["N", 0.8324, 0.5014, 0.585], ["N", 0.9999, 0.8341, 0.5835], ["N", 0.0004, 0.3386, 0.5839], ["Ga", 0.1657, 0.6658, 0.5416], ["Ga", 0.3332, 0.0005, 0.5418], ["Ga", 0.1671, 0.1669, 0.5416], ["Ga", 0.3333, 0.4995, 0.5416], ["Ga", 0.5003, 0.8341, 0.5413], ["Ga", 0.5004, 0.3331, 0.5425], ["Ga", 0.6672, 0.667, 0.5419], ["Ga", 0.8335, 0.0012, 0.5418], ["Ga", 0.6672, 0.1683, 0.5428], ["Ga", 0.8332, 0.4997, 0.5429], ["Ga", 0.9997, 0.8329, 0.5419], ["Ga", 0.9998, 0.3343, 0.5423], ["N", 0.0, 0.5, 0.5283], ["N", 0.1667, 0.8333, 0.5283], ["N", 0.0, 0.0, 0.5283], ["N", 0.1667, 0.3333, 0.5283], ["N", 0.3333, 0.6667, 0.5283], ["N", 0.3333, 0.1667, 0.5283], ["N", 0.5, 0.5, 0.5283], ["N", 0.6667, 0.8333, 0.5283], ["N", 0.5, 0.0, 0.5283], ["N", 0.6667, 0.3333, 0.5283], ["N", 0.8333, 0.6667, 0.5283], ["N", 0.8333, 0.1667, 0.5283], ["Ga", 0.0, 0.5, 0.4866], ["Ga", 0.1667, 0.8333, 0.4866], ["Ga", 0.0, 0.0, 0.4866], ["Ga", 0.1667, 0.3333, 0.4866], ["Ga", 0.3333, 0.6667, 0.4866], ["Ga", 0.3333, 0.1667, 0.4866], ["Ga", 0.5, 0.5, 0.4866], ["Ga", 0.6667, 0.8333, 0.4866], ["Ga", 0.5, 0.0, 0.4866], ["Ga", 0.6667, 0.3333, 0.4866], ["Ga", 0.8333, 0.6667, 0.4866], ["Ga", 0.8333, 0.1667, 0.4866], ["N", 0.1667, 0.6667, 0.473], ["N", 0.3333, 1.0, 0.473], ["N", 0.1667, 0.1667, 0.473], ["N", 0.3333, 0.5, 0.473], ["N", 0.5, 0.8333, 0.473], ["N", 0.5, 0.3333, 0.473], ["N", 0.6667, 0.6667, 0.473], ["N", 0.8333, 1.0, 0.473], ["N", 0.6667, 0.1667, 0.473], ["N", 0.8333, 0.5, 0.473], ["N", 0.0, 0.8333, 0.473], ["N", 1.0, 0.3333, 0.473], ["Ga", 0.1667, 0.6667, 0.4313], ["Ga", 0.3333, 1.0, 0.4313], ["Ga", 0.1667, 0.1667, 0.4313], ["Ga", 0.3333, 0.5, 0.4313], ["Ga", 0.5, 0.8333, 0.4313], ["Ga", 0.5, 0.3333, 0.4313], ["Ga", 0.6667, 0.6667, 0.4313], ["Ga", 0.8333, 1.0, 0.4313], ["Ga", 0.6667, 0.1667, 0.4313], ["Ga", 0.8333, 0.5, 0.4313], ["Ga", 0.0, 0.8333, 0.4313], ["Ga", 1.0, 0.3333, 0.4313], ["N", 0.0, 0.5, 0.4177], ["N", 0.1667, 0.8333, 0.4177], ["N", 0.0, 0.0, 0.4177], ["N", 0.1667, 0.3333, 0.4177], ["N", 0.3333, 0.6667, 0.4177], ["N", 0.3333, 0.1667, 0.4177], ["N", 0.5, 0.5, 0.4177], ["N", 0.6667, 0.8333, 0.4177], ["N", 0.5, 0.0, 0.4177], ["N", 0.6667, 0.3333, 0.4177], ["N", 0.8333, 0.6667, 0.4177], ["N", 0.8333, 0.1667, 0.4177], ["Ga", 0.0, 0.5, 0.3761], ["Ga", 0.1667, 0.8333, 0.3761], ["Ga", 0.0, 0.0, 0.3761], ["Ga", 0.1667, 0.3333, 0.3761], ["Ga", 0.3333, 0.6667, 0.3761], ["Ga", 0.3333, 0.1667, 0.3761], ["Ga", 0.5, 0.5, 0.3761], ["Ga", 0.6667, 0.8333, 0.3761], ["Ga", 0.5, 0.0, 0.3761], ["Ga", 0.6667, 0.3333, 0.3761], ["Ga", 0.8333, 0.6667, 0.3761], ["Ga", 0.8333, 0.1667, 0.3761], ["N", 0.1667, 0.6667, 0.3624], ["N", 0.3333, 1.0, 0.3624], ["N", 0.1667, 0.1667, 0.3624], ["N", 0.3333, 0.5, 0.3624], ["N", 0.5, 0.8333, 0.3624], ["N", 0.5, 0.3333, 0.3624], ["N", 0.6667, 0.6667, 0.3624], ["N", 0.8333, 1.0, 0.3624], ["N", 0.6667, 0.1667, 0.3624], ["N", 0.8333, 0.5, 0.3624], ["N", 0.0, 0.8333, 0.3624], ["N", 1.0, 0.3333, 0.3624], ["H", 0.3333, 1.0, 0.3407], ["H", 0.1667, 0.1667, 0.3407], ["H", 0.3333, 0.5, 0.3407], ["H", 0.5, 0.8333, 0.3407], ["H", 0.6667, 0.6667, 0.3407], ["H", 0.6667, 0.1667, 0.3407], ["H", 0.8333, 0.5, 0.3407], ["H", 0.0, 0.8333, 0.3407], ["H", 1.0, 0.3333, 0.3407], ["Ga", 0.9947, 0.4968, 0.9979], ["Ga", 0.164, 0.8317, 0.0009], ["Ga", 0.0029, 0.0003, 0.0019], ["Ga", 0.1651, 0.3386, 0.9987], ["Ga", 0.3354, 0.6691, 0.9994], ["Ga", 0.3302, 0.1631, 0.0026], ["Ga", 0.497, 0.4977, 0.0004], ["Ga", 0.6676, 0.8345, 0.0011], ["Ga", 0.5001, 0.9963, 0.9996], ["Ga", 0.6624, 0.3295, 0.9984], ["Ga", 0.834, 0.6674, 0.9998], ["Ga", 0.8317, 0.1622, 0.9991], ["N", 0.1636, 0.6625, 0.012], ["N", 0.3335, 0.9966, 0.0142], ["N", 0.1668, 0.1722, 0.0134], ["N", 0.3319, 0.5014, 0.0135], ["N", 0.4979, 0.8324, 0.0145], ["N", 0.4985, 0.3314, 0.0141], ["N", 0.6656, 0.6638, 0.0132], ["N", 0.8371, 0.0022, 0.0147], ["N", 0.6661, 0.1643, 0.0123], ["N", 0.8299, 0.4976, 0.0129], ["N", 0.9989, 0.8318, 0.0146], ["N", 0.9958, 0.3318, 0.0127], ["Ga", 0.1661, 0.6654, 0.0545], ["Ga", 0.3338, 0.9992, 0.0556], ["Ga", 0.1666, 0.1682, 0.0553], ["Ga", 0.3331, 0.5002, 0.055], ["Ga", 0.4995, 0.8332, 0.0555], ["Ga", 0.5007, 0.3336, 0.0554], ["Ga", 0.6667, 0.6662, 0.055], ["Ga", 0.8338, 0.0008, 0.0556], ["Ga", 0.6668, 0.1665, 0.0546], ["Ga", 0.8331, 0.4995, 0.0546], ["Ga", 0.9996, 0.8328, 0.0558], ["Ga", 0.9993, 0.3331, 0.0545], ["N", 0.0, 0.5, 0.0689], ["N", 0.1667, 0.8333, 0.0689], ["N", 0.0, 0.0, 0.0689], ["N", 0.1667, 0.3333, 0.0689], ["N", 0.3333, 0.6667, 0.0689], ["N", 0.3333, 0.1667, 0.0689], ["N", 0.5, 0.5, 0.0689], ["N", 0.6667, 0.8333, 0.0689], ["N", 0.5, 0.0, 0.0689], ["N", 0.6667, 0.3333, 0.0689], ["N", 0.8333, 0.6667, 0.0689], ["N", 0.8333, 0.1667, 0.0689], ["Ga", 0.0, 0.5, 0.1106], ["Ga", 0.1667, 0.8333, 0.1106], ["Ga", 0.0, 0.0, 0.1106], ["Ga", 0.1667, 0.3333, 0.1106], ["Ga", 0.3333, 0.6667, 0.1106], ["Ga", 0.3333, 0.1667, 0.1106], ["Ga", 0.5, 0.5, 0.1106], ["Ga", 0.6667, 0.8333, 0.1106], ["Ga", 0.5, 0.0, 0.1106], ["Ga", 0.6667, 0.3333, 0.1106], ["Ga", 0.8333, 0.6667, 0.1106], ["Ga", 0.8333, 0.1667, 0.1106], ["N", 0.1667, 0.6667, 0.1242], ["N", 0.3333, 1.0, 0.1242], ["N", 0.1667, 0.1667, 0.1242], ["N", 0.3333, 0.5, 0.1242], ["N", 0.5, 0.8333, 0.1242], ["N", 0.5, 0.3333, 0.1242], ["N", 0.6667, 0.6667, 0.1242], ["N", 0.8333, 1.0, 0.1242], ["N", 0.6667, 0.1667, 0.1242], ["N", 0.8333, 0.5, 0.1242], ["N", 0.0, 0.8333, 0.1242], ["N", 1.0, 0.3333, 0.1242], ["Ga", 0.1667, 0.6667, 0.1658], ["Ga", 0.3333, 1.0, 0.1658], ["Ga", 0.1667, 0.1667, 0.1658], ["Ga", 0.3333, 0.5, 0.1658], ["Ga", 0.5, 0.8333, 0.1658], ["Ga", 0.5, 0.3333, 0.1658], ["Ga", 0.6667, 0.6667, 0.1658], ["Ga", 0.8333, 1.0, 0.1658], ["Ga", 0.6667, 0.1667, 0.1658], ["Ga", 0.8333, 0.5, 0.1658], ["Ga", 0.0, 0.8333, 0.1658], ["Ga", 1.0, 0.3333, 0.1658], ["N", 0.0, 0.5, 0.1795], ["N", 0.1667, 0.8333, 0.1795], ["N", 0.0, 0.0, 0.1795], ["N", 0.1667, 0.3333, 0.1795], ["N", 0.3333, 0.6667, 0.1795], ["N", 0.3333, 0.1667, 0.1795], ["N", 0.5, 0.5, 0.1795], ["N", 0.6667, 0.8333, 0.1795], ["N", 0.5, 0.0, 0.1795], ["N", 0.6667, 0.3333, 0.1795], ["N", 0.8333, 0.6667, 0.1795], ["N", 0.8333, 0.1667, 0.1795], ["Ga", 0.0, 0.5, 0.2211], ["Ga", 0.1667, 0.8333, 0.2211], ["Ga", 0.0, 0.0, 0.2211], ["Ga", 0.1667, 0.3333, 0.2211], ["Ga", 0.3333, 0.6667, 0.2211], ["Ga", 0.3333, 0.1667, 0.2211], ["Ga", 0.5, 0.5, 0.2211], ["Ga", 0.6667, 0.8333, 0.2211], ["Ga", 0.5, 0.0, 0.2211], ["Ga", 0.6667, 0.3333, 0.2211], ["Ga", 0.8333, 0.6667, 0.2211], ["Ga", 0.8333, 0.1667, 0.2211], ["N", 0.1667, 0.6667, 0.2347], ["N", 0.3333, 1.0, 0.2347], ["N", 0.1667, 0.1667, 0.2347], ["N", 0.3333, 0.5, 0.2347], ["N", 0.5, 0.8333, 0.2347], ["N", 0.5, 0.3333, 0.2347], ["N", 0.6667, 0.6667, 0.2347], ["N", 0.8333, 1.0, 0.2347], ["N", 0.6667, 0.1667, 0.2347], ["N", 0.8333, 0.5, 0.2347], ["N", 0.0, 0.8333, 0.2347], ["N", 1.0, 0.3333, 0.2347], ["H", 0.3333, 1.0, 0.2564], ["H", 0.1667, 0.1667, 0.2564], ["H", 0.3333, 0.5, 0.2564], ["H", 0.5, 0.8333, 0.2564], ["H", 0.6667, 0.6667, 0.2564], ["H", 0.6667, 0.1667, 0.2564], ["H", 0.8333, 0.5, 0.2564], ["H", 0.0, 0.8333, 0.2564], ["H", 1.0, 0.3333, 0.2564], ["Zr", 0.857, 0.3081, 0.7317], ["O", 0.4823, 0.4748, 0.8085], ["Zr", 0.7042, 0.737, 0.8938], ["N", 0.9475, 0.7643, 0.8432], ["O", 0.9603, 0.705, 0.6941], ["O", 0.6285, 0.7133, 0.7383], ["Zr", 0.3116, 0.6693, 0.7148], ["Zr", 0.1618, 0.2613, 0.8815], ["O", 0.0347, 0.2899, 0.7335], ["O", 0.5907, 0.9426, 0.9098], ["O", 0.845, 0.1599, 0.9573], ["O", 0.5041, 0.9178, 0.8411], ["O", 0.1838, 0.5142, 0.6833], ["O", 0.0181, 0.2509, 0.9077], ["O", 0.2986, 0.1592, 0.8012], ["Ga", 0.3702, 0.8022, 0.8173], ["O", 0.6032, 0.3763, 0.907], ["O", 0.7416, 0.0901, 0.7355], ["Zr", 0.8527, 0.5416, 0.6682], ["O", 0.6111, 0.5882, 0.8616], ["O", 0.3594, 0.2933, 0.8599], ["Ga", 0.6625, 0.016, 0.6498], ["O", 0.67, 0.5064, 0.6861], ["O", 0.143, 0.3026, 0.6349], ["O", 0.4308, 0.1065, 0.9173], ["O", 0.6471, 0.2567, 0.7389], ["O", 0.4236, 0.7095, 0.7927], ["Ga", 0.5106, 0.3737, 0.6595], ["Zr", 0.9916, 0.1667, 0.7697], ["Zr", 0.7994, 0.4874, 0.9359], ["O", 0.68, 0.4003, 0.8513], ["Ga", 0.9351, 0.9396, 0.8394], ["O", 0.9442, 0.9923, 0.8002], ["O", 0.6588, 0.3719, 0.6397], ["Zr", 0.4526, 0.302, 0.9387], ["Zr", 0.5194, 0.6211, 0.7751], ["O", 0.3221, 0.3411, 0.9135], ["O", 0.8299, 0.1751, 0.638], ["Zr", 0.3217, 0.9852, 0.6633], ["O", 0.4606, 0.4636, 0.9615], ["O", 0.9625, 0.4714, 0.9582], ["O", 0.9971, 0.9975, 0.6355], ["Ga", 0.1598, 0.5466, 0.8667], ["Zr", 0.0045, 0.8888, 0.7118], ["O", 0.3441, 0.5056, 0.7331], ["N", 0.667, 0.8449, 0.6368], ["O", 0.2125, 0.6916, 0.8415], ["O", 0.8136, 0.6314, 0.9025], ["O", 0.6464, 0.0032, 0.6875], ["O", 0.2882, 0.7985, 0.6829], ["O", 0.2462, 0.8685, 0.8022], ["Ga", 0.5355, 0.3992, 0.8729], ["O", 0.9034, 0.3411, 0.8353], ["O", 0.1916, 0.8252, 0.6345], ["O", 0.3151, 0.1577, 0.638], ["O", 0.8352, 0.8718, 0.6894], ["Zr", 0.2306, 0.0085, 0.7724], ["O", 0.5284, 0.6711, 0.9159], ["Ga", 0.8853, 0.4048, 0.8011], ["O", 0.5071, 0.6824, 0.6889], ["Zr", 0.6275, 0.1412, 0.9226], ["Zr", 0.2172, 0.2952, 0.7169], ["O", 0.3203, 0.1385, 0.9633], ["O", 0.4853, 0.8504, 0.7296], ["O", 0.8674, 0.8892, 0.9168], ["N", 0.6798, 0.8652, 0.9631], ["O", 0.8228, 0.3322, 0.9152], ["Ga", 0.8458, 0.9887, 0.9466], ["O", 0.0728, 0.2062, 0.6844], ["Zr", 0.0199, 0.3494, 0.6632], ["O", 0.7229, 0.4231, 0.7967], ["O", 0.0728, 0.1015, 0.855], ["N", 0.382, 0.345, 0.6898], ["N", 0.0102, 0.518, 0.6403], ["O", 0.8626, 0.6715, 0.96], ["O", 0.8858, 0.2787, 0.7763], ["O", 0.3628, 0.683, 0.9595], ["O", 0.5465, 0.457, 0.7508], ["N", 0.6429, 0.3248, 0.9581], ["O", 0.4683, 0.1122, 0.689], ["Ga", 0.8752, 0.8406, 0.7736], ["O", 0.19, 0.4049, 0.852], ["Ga", 0.6783, 0.4126, 0.7586], ["Zr", 0.8123, 0.3527, 0.8689], ["O", 0.757, 0.8947, 0.8624], ["Ga", 0.1499, 0.1487, 0.6552], ["Ga", 0.0884, 0.7398, 0.8229], ["O", 0.1593, 0.0062, 0.684], ["Ga", 0.9955, 0.8408, 0.94], ["N", 0.0283, 0.8287, 0.7561], ["Ga", 0.8332, 0.8465, 0.6504], ["Ga", 0.5015, 0.6759, 0.6501], ["Zr", 0.5337, 0.0581, 0.7228], ["Ga", 0.6306, 0.9652, 0.8678], ["O", 0.8768, 0.3741, 0.6895], ["O", 0.8812, 0.9543, 0.7424], ["O", 0.9931, 0.5506, 0.877], ["O", 0.8651, 0.4954, 0.7451], ["Zr", 0.5323, 0.5298, 0.711], ["O", 0.0089, 0.5957, 0.796], ["O", 0.1593, 0.8467, 0.9616], ["Zr", 0.327, 0.5148, 0.9329], ["O", 0.1459, 0.2984, 0.7923], ["O", 0.1608, 0.1322, 0.7453], ["O", 0.228, 0.5437, 0.9022], ["Zr", 0.6947, 0.8987, 0.7174], ["Ga", 0.5282, 0.8216, 0.9416], ["Ga", 0.9841, 0.3287, 0.9393], ["O", 0.8412, 0.6877, 0.6382], ["O", 0.3728, 0.0231, 0.7481], ["Ga", 0.1923, 0.6666, 0.6533], ["O", 0.0021, 0.9909, 0.9625], ["N", 0.7206, 0.7043, 0.7926], ["Zr", 0.2912, 0.3115, 0.8195], ["O", 0.1583, 0.3803, 0.9599], ["O", 0.0966, 0.8406, 0.9087], ["O", 0.4989, 0.0082, 0.6359], ["O", 0.3426, 0.6665, 0.6341], ["O", 0.1674, 0.6494, 0.74], ["Ga", 0.0258, 0.6562, 0.7574], ["Zr", 0.6922, 0.5638, 0.8224], ["Ga", 0.3182, 0.9814, 0.9452], ["O", 0.6808, 0.1473, 0.8789], ["O", 0.4842, 0.983, 0.9588], ["O", 0.4983, 0.5136, 0.6363], ["Ga", 0.9859, 0.7202, 0.8814]]}, "structure_after_r2scan": {"lattice_angstrom": [[9.567, 5.524, 0.0], [-9.567, 5.524, 0.0], [0.0, 0.0, 46.984]], "sites_fractional": [["Ga", 0.0006, 0.5036, 0.5994], ["Ga", 0.1664, 0.8317, 0.5964], ["Ga", 1.0, 0.0015, 0.5959], ["Ga", 0.1657, 0.333, 0.5966], ["Ga", 0.3336, 0.6677, 0.5948], ["Ga", 0.33, 0.1658, 0.5974], ["Ga", 0.4998, 0.5013, 0.5967], ["Ga", 0.6669, 0.8367, 0.596], ["Ga", 0.4973, 0.0013, 0.5964], ["Ga", 0.6643, 0.3362, 0.6004], ["Ga", 0.8331, 0.6673, 0.5981], ["Ga", 0.8358, 0.1718, 0.598], ["N", 0.1656, 0.6654, 0.5828], ["N", 0.3318, 0.0017, 0.5833], ["N", 0.1664, 0.1666, 0.583], ["N", 0.3329, 0.4992, 0.583], ["N", 0.5001, 0.8361, 0.5826], ["N", 0.4979, 0.3327, 0.5846], ["N", 0.6675, 0.6682, 0.5835], ["N", 0.8343, 0.0044, 0.5832], ["N", 0.6669, 0.1713, 0.5847], ["N", 0.8319, 0.5003, 0.585], ["N", 0.9995, 0.833, 0.5837], ["N", 0.0, 0.3373, 0.5839], ["Ga", 0.1657, 0.6658, 0.5418], ["Ga", 0.3332, 0.0004, 0.5419], ["Ga", 0.167, 0.1668, 0.5417], ["Ga", 0.3332, 0.4995, 0.5417], ["Ga", 0.5002, 0.834, 0.5414], ["Ga", 0.5002, 0.333, 0.5426], ["Ga", 0.6672, 0.6668, 0.542], ["Ga", 0.8335, 0.0012, 0.5419], ["Ga", 0.6672, 0.1682, 0.5428], ["Ga", 0.8331, 0.4997, 0.543], ["Ga", 0.9997, 0.8328, 0.5421], ["Ga", 0.9997, 0.3342, 0.5424], ["N", 0.0, 0.5, 0.5283], ["N", 0.1667, 0.8333, 0.5283], ["N", 0.0, 0.0, 0.5283], ["N", 0.1667, 0.3333, 0.5283], ["N", 0.3333, 0.6667, 0.5283], ["N", 0.3333, 0.1667, 0.5283], ["N", 0.5, 0.5, 0.5283], ["N", 0.6667, 0.8333, 0.5283], ["N", 0.5, 0.0, 0.5283], ["N", 0.6667, 0.3333, 0.5283], ["N", 0.8333, 0.6667, 0.5283], ["N", 0.8333, 0.1667, 0.5283], ["Ga", 0.0, 0.5, 0.4866], ["Ga", 0.1667, 0.8333, 0.4866], ["Ga", 0.0, 0.0, 0.4866], ["Ga", 0.1667, 0.3333, 0.4866], ["Ga", 0.3333, 0.6667, 0.4866], ["Ga", 0.3333, 0.1667, 0.4866], ["Ga", 0.5, 0.5, 0.4866], ["Ga", 0.6667, 0.8333, 0.4866], ["Ga", 0.5, 0.0, 0.4866], ["Ga", 0.6667, 0.3333, 0.4866], ["Ga", 0.8333, 0.6667, 0.4866], ["Ga", 0.8333, 0.1667, 0.4866], ["N", 0.1667, 0.6667, 0.473], ["N", 0.3333, 1.0, 0.473], ["N", 0.1667, 0.1667, 0.473], ["N", 0.3333, 0.5, 0.473], ["N", 0.5, 0.8333, 0.473], ["N", 0.5, 0.3333, 0.473], ["N", 0.6667, 0.6667, 0.473], ["N", 0.8333, 1.0, 0.473], ["N", 0.6667, 0.1667, 0.473], ["N", 0.8333, 0.5, 0.473], ["N", 0.0, 0.8333, 0.473], ["N", 1.0, 0.3333, 0.473], ["Ga", 0.1667, 0.6667, 0.4313], ["Ga", 0.3333, 1.0, 0.4313], ["Ga", 0.1667, 0.1667, 0.4313], ["Ga", 0.3333, 0.5, 0.4313], ["Ga", 0.5, 0.8333, 0.4313], ["Ga", 0.5, 0.3333, 0.4313], ["Ga", 0.6667, 0.6667, 0.4313], ["Ga", 0.8333, 1.0, 0.4313], ["Ga", 0.6667, 0.1667, 0.4313], ["Ga", 0.8333, 0.5, 0.4313], ["Ga", 0.0, 0.8333, 0.4313], ["Ga", 1.0, 0.3333, 0.4313], ["N", 0.0, 0.5, 0.4177], ["N", 0.1667, 0.8333, 0.4177], ["N", 0.0, 0.0, 0.4177], ["N", 0.1667, 0.3333, 0.4177], ["N", 0.3333, 0.6667, 0.4177], ["N", 0.3333, 0.1667, 0.4177], ["N", 0.5, 0.5, 0.4177], ["N", 0.6667, 0.8333, 0.4177], ["N", 0.5, 0.0, 0.4177], ["N", 0.6667, 0.3333, 0.4177], ["N", 0.8333, 0.6667, 0.4177], ["N", 0.8333, 0.1667, 0.4177], ["Ga", 0.0, 0.5, 0.3761], ["Ga", 0.1667, 0.8333, 0.3761], ["Ga", 0.0, 0.0, 0.3761], ["Ga", 0.1667, 0.3333, 0.3761], ["Ga", 0.3333, 0.6667, 0.3761], ["Ga", 0.3333, 0.1667, 0.3761], ["Ga", 0.5, 0.5, 0.3761], ["Ga", 0.6667, 0.8333, 0.3761], ["Ga", 0.5, 0.0, 0.3761], ["Ga", 0.6667, 0.3333, 0.3761], ["Ga", 0.8333, 0.6667, 0.3761], ["Ga", 0.8333, 0.1667, 0.3761], ["N", 0.1667, 0.6667, 0.3624], ["N", 0.3333, 1.0, 0.3624], ["N", 0.1667, 0.1667, 0.3624], ["N", 0.3333, 0.5, 0.3624], ["N", 0.5, 0.8333, 0.3624], ["N", 0.5, 0.3333, 0.3624], ["N", 0.6667, 0.6667, 0.3624], ["N", 0.8333, 1.0, 0.3624], ["N", 0.6667, 0.1667, 0.3624], ["N", 0.8333, 0.5, 0.3624], ["N", 0.0, 0.8333, 0.3624], ["N", 1.0, 0.3333, 0.3624], ["H", 0.3333, 1.0, 0.3407], ["H", 0.1667, 0.1667, 0.3407], ["H", 0.3333, 0.5, 0.3407], ["H", 0.5, 0.8333, 0.3407], ["H", 0.6667, 0.6667, 0.3407], ["H", 0.6667, 0.1667, 0.3407], ["H", 0.8333, 0.5, 0.3407], ["H", 0.0, 0.8333, 0.3407], ["H", 1.0, 0.3333, 0.3407], ["Ga", 0.9968, 0.497, 0.9979], ["Ga", 0.1662, 0.8318, 0.0007], ["Ga", 0.0048, 0.0003, 0.0019], ["Ga", 0.1665, 0.3382, 0.9989], ["Ga", 0.3378, 0.6687, 0.9995], ["Ga", 0.3318, 0.1622, 0.0025], ["Ga", 0.4983, 0.4968, 0.0005], ["Ga", 0.6698, 0.8345, 0.0011], ["Ga", 0.5016, 0.9956, 0.9997], ["Ga", 0.6642, 0.3297, 0.9985], ["Ga", 0.8364, 0.6679, 0.9998], ["Ga", 0.8328, 0.1621, 0.999], ["N", 0.1659, 0.6627, 0.012], ["N", 0.3352, 0.996, 0.0143], ["N", 0.1687, 0.1721, 0.0135], ["N", 0.3333, 0.5009, 0.0136], ["N", 0.5002, 0.8321, 0.0146], ["N", 0.4997, 0.3306, 0.0142], ["N", 0.6674, 0.6633, 0.0132], ["N", 0.8391, 0.003, 0.0146], ["N", 0.6675, 0.1638, 0.0124], ["N", 0.8322, 0.4981, 0.0129], ["N", 0.0014, 0.8322, 0.0146], ["N", 0.9969, 0.3315, 0.0127], ["Ga", 0.1664, 0.6655, 0.0545], ["Ga", 0.334, 0.9991, 0.0556], ["Ga", 0.1668, 0.1683, 0.0553], ["Ga", 0.3332, 0.5002, 0.0551], ["Ga", 0.4997, 0.8332, 0.0555], ["Ga", 0.5008, 0.3335, 0.0553], ["Ga", 0.6669, 0.666, 0.055], ["Ga", 0.8341, 0.0011, 0.0556], ["Ga", 0.6669, 0.1664, 0.0546], ["Ga", 0.8332, 0.4996, 0.0545], ["Ga", 0.9998, 0.8328, 0.0557], ["Ga", 0.9993, 0.333, 0.0546], ["N", 0.0, 0.5, 0.0689], ["N", 0.1667, 0.8333, 0.0689], ["N", 0.0, 0.0, 0.0689], ["N", 0.1667, 0.3333, 0.0689], ["N", 0.3333, 0.6667, 0.0689], ["N", 0.3333, 0.1667, 0.0689], ["N", 0.5, 0.5, 0.0689], ["N", 0.6667, 0.8333, 0.0689], ["N", 0.5, 0.0, 0.0689], ["N", 0.6667, 0.3333, 0.0689], ["N", 0.8333, 0.6667, 0.0689], ["N", 0.8333, 0.1667, 0.0689], ["Ga", 0.0, 0.5, 0.1106], ["Ga", 0.1667, 0.8333, 0.1106], ["Ga", 0.0, 0.0, 0.1106], ["Ga", 0.1667, 0.3333, 0.1106], ["Ga", 0.3333, 0.6667, 0.1106], ["Ga", 0.3333, 0.1667, 0.1106], ["Ga", 0.5, 0.5, 0.1106], ["Ga", 0.6667, 0.8333, 0.1106], ["Ga", 0.5, 0.0, 0.1106], ["Ga", 0.6667, 0.3333, 0.1106], ["Ga", 0.8333, 0.6667, 0.1106], ["Ga", 0.8333, 0.1667, 0.1106], ["N", 0.1667, 0.6667, 0.1242], ["N", 0.3333, 1.0, 0.1242], ["N", 0.1667, 0.1667, 0.1242], ["N", 0.3333, 0.5, 0.1242], ["N", 0.5, 0.8333, 0.1242], ["N", 0.5, 0.3333, 0.1242], ["N", 0.6667, 0.6667, 0.1242], ["N", 0.8333, 1.0, 0.1242], ["N", 0.6667, 0.1667, 0.1242], ["N", 0.8333, 0.5, 0.1242], ["N", 0.0, 0.8333, 0.1242], ["N", 1.0, 0.3333, 0.1242], ["Ga", 0.1667, 0.6667, 0.1658], ["Ga", 0.3333, 1.0, 0.1658], ["Ga", 0.1667, 0.1667, 0.1658], ["Ga", 0.3333, 0.5, 0.1658], ["Ga", 0.5, 0.8333, 0.1658], ["Ga", 0.5, 0.3333, 0.1658], ["Ga", 0.6667, 0.6667, 0.1658], ["Ga", 0.8333, 1.0, 0.1658], ["Ga", 0.6667, 0.1667, 0.1658], ["Ga", 0.8333, 0.5, 0.1658], ["Ga", 0.0, 0.8333, 0.1658], ["Ga", 1.0, 0.3333, 0.1658], ["N", 0.0, 0.5, 0.1795], ["N", 0.1667, 0.8333, 0.1795], ["N", 0.0, 0.0, 0.1795], ["N", 0.1667, 0.3333, 0.1795], ["N", 0.3333, 0.6667, 0.1795], ["N", 0.3333, 0.1667, 0.1795], ["N", 0.5, 0.5, 0.1795], ["N", 0.6667, 0.8333, 0.1795], ["N", 0.5, 0.0, 0.1795], ["N", 0.6667, 0.3333, 0.1795], ["N", 0.8333, 0.6667, 0.1795], ["N", 0.8333, 0.1667, 0.1795], ["Ga", 0.0, 0.5, 0.2211], ["Ga", 0.1667, 0.8333, 0.2211], ["Ga", 0.0, 0.0, 0.2211], ["Ga", 0.1667, 0.3333, 0.2211], ["Ga", 0.3333, 0.6667, 0.2211], ["Ga", 0.3333, 0.1667, 0.2211], ["Ga", 0.5, 0.5, 0.2211], ["Ga", 0.6667, 0.8333, 0.2211], ["Ga", 0.5, 0.0, 0.2211], ["Ga", 0.6667, 0.3333, 0.2211], ["Ga", 0.8333, 0.6667, 0.2211], ["Ga", 0.8333, 0.1667, 0.2211], ["N", 0.1667, 0.6667, 0.2347], ["N", 0.3333, 1.0, 0.2347], ["N", 0.1667, 0.1667, 0.2347], ["N", 0.3333, 0.5, 0.2347], ["N", 0.5, 0.8333, 0.2347], ["N", 0.5, 0.3333, 0.2347], ["N", 0.6667, 0.6667, 0.2347], ["N", 0.8333, 1.0, 0.2347], ["N", 0.6667, 0.1667, 0.2347], ["N", 0.8333, 0.5, 0.2347], ["N", 0.0, 0.8333, 0.2347], ["N", 1.0, 0.3333, 0.2347], ["H", 0.3333, 1.0, 0.2564], ["H", 0.1667, 0.1667, 0.2564], ["H", 0.3333, 0.5, 0.2564], ["H", 0.5, 0.8333, 0.2564], ["H", 0.6667, 0.6667, 0.2564], ["H", 0.6667, 0.1667, 0.2564], ["H", 0.8333, 0.5, 0.2564], ["H", 0.0, 0.8333, 0.2564], ["H", 1.0, 0.3333, 0.2564], ["Zr", 0.8612, 0.306, 0.7326], ["O", 0.4886, 0.4728, 0.8091], ["Zr", 0.7106, 0.7383, 0.8938], ["N", 0.9556, 0.7649, 0.8433], ["O", 0.9607, 0.6995, 0.6937], ["O", 0.6283, 0.7107, 0.7386], ["Zr", 0.3145, 0.6681, 0.7147], ["Zr", 0.166, 0.2611, 0.882], ["O", 0.0377, 0.2868, 0.7339], ["O", 0.5974, 0.9407, 0.91], ["O", 0.8428, 0.159, 0.9568], ["O", 0.5143, 0.9187, 0.8408], ["O", 0.1833, 0.513, 0.6833], ["O", 0.02, 0.2515, 0.9077], ["O", 0.3065, 0.1574, 0.8017], ["Ga", 0.377, 0.8031, 0.8174], ["O", 0.6076, 0.387, 0.9081], ["O", 0.7433, 0.0892, 0.735], ["Zr", 0.8511, 0.535, 0.6681], ["O", 0.6195, 0.5913, 0.8616], ["O", 0.3671, 0.297, 0.861], ["Ga", 0.6629, 0.0138, 0.6499], ["O", 0.6695, 0.5029, 0.6861], ["O", 0.1424, 0.3004, 0.635], ["O", 0.4433, 0.1094, 0.9177], ["O", 0.6502, 0.2545, 0.7395], ["O", 0.43, 0.7101, 0.793], ["Ga", 0.5103, 0.3721, 0.6597], ["Zr", 0.0027, 0.1673, 0.7707], ["Zr", 0.8032, 0.4893, 0.9361], ["O", 0.6869, 0.4007, 0.8522], ["Ga", 0.9458, 0.94, 0.8394], ["O", 0.9566, 0.992, 0.8], ["O", 0.6575, 0.3685, 0.6395], ["Zr", 0.4564, 0.3001, 0.9389], ["Zr", 0.5239, 0.6188, 0.7757], ["O", 0.3207, 0.3361, 0.9145], ["O", 0.8302, 0.1735, 0.638], ["Zr", 0.3234, 0.9837, 0.6634], ["O", 0.4628, 0.4612, 0.9618], ["O", 0.9659, 0.4723, 0.9583], ["O", 0.9959, 0.9953, 0.6357], ["Ga", 0.1681, 0.5487, 0.8672], ["Zr", 0.004, 0.8818, 0.7113], ["O", 0.3456, 0.5021, 0.7327], ["N", 0.667, 0.8431, 0.6369], ["O", 0.2208, 0.6927, 0.8418], ["O", 0.8227, 0.635, 0.9026], ["O", 0.6476, 0.9998, 0.6875], ["O", 0.2884, 0.7968, 0.6832], ["O", 0.2513, 0.8668, 0.8019], ["Ga", 0.5437, 0.4035, 0.8733], ["O", 0.9094, 0.3394, 0.8356], ["O", 0.1915, 0.8237, 0.6347], ["O", 0.3139, 0.155, 0.6379], ["O", 0.8343, 0.8658, 0.6894], ["Zr", 0.235, 0.0071, 0.7725], ["O", 0.5329, 0.6678, 0.916], ["Ga", 0.8901, 0.4026, 0.8014], ["O", 0.5091, 0.6807, 0.6891], ["Zr", 0.6382, 0.1397, 0.9237], ["Zr", 0.2193, 0.2935, 0.7171], ["O", 0.325, 0.1358, 0.9635], ["O", 0.4875, 0.8495, 0.7296], ["O", 0.8742, 0.8907, 0.9168], ["N", 0.6848, 0.8626, 0.9631], ["O", 0.8269, 0.3349, 0.9154], ["Ga", 0.8493, 0.9879, 0.9465], ["O", 0.0731, 0.2038, 0.6845], ["Zr", 0.0194, 0.346, 0.6637], ["O", 0.7278, 0.4215, 0.7972], ["O", 0.0846, 0.1057, 0.854], ["N", 0.3829, 0.3435, 0.6898], ["N", 0.0102, 0.5148, 0.6403], ["O", 0.8675, 0.6733, 0.9601], ["O", 0.8909, 0.2762, 0.7767], ["O", 0.3681, 0.6809, 0.9599], ["O", 0.5504, 0.4554, 0.7511], ["N", 0.6471, 0.3246, 0.9583], ["O", 0.4706, 0.1105, 0.6886], ["Ga", 0.8806, 0.839, 0.7735], ["O", 0.1952, 0.4053, 0.8531], ["Ga", 0.6817, 0.4105, 0.7591], ["Zr", 0.8202, 0.353, 0.8691], ["O", 0.7661, 0.8959, 0.8626], ["Ga", 0.1495, 0.1463, 0.6554], ["Ga", 0.0952, 0.7386, 0.8232], ["O", 0.1595, 0.0035, 0.684], ["Ga", 0.0019, 0.8428, 0.9399], ["N", 0.0329, 0.8266, 0.7556], ["Ga", 0.8323, 0.843, 0.6505], ["Ga", 0.5016, 0.6744, 0.6503], ["Zr", 0.5369, 0.0571, 0.7226], ["Ga", 0.6391, 0.9664, 0.868], ["O", 0.8778, 0.3706, 0.6898], ["O", 0.8828, 0.9514, 0.7425], ["O", 0.0007, 0.5517, 0.8771], ["O", 0.8687, 0.4938, 0.7455], ["Zr", 0.5347, 0.5285, 0.7113], ["O", 0.0132, 0.5941, 0.7964], ["O", 0.1643, 0.8472, 0.9614], ["Zr", 0.3307, 0.5125, 0.9335], ["O", 0.1545, 0.3012, 0.7934], ["O", 0.1656, 0.1356, 0.7467], ["O", 0.2338, 0.5456, 0.903], ["Zr", 0.697, 0.897, 0.7177], ["Ga", 0.5331, 0.8169, 0.9415], ["Ga", 0.9874, 0.3299, 0.9394], ["O", 0.8395, 0.6838, 0.6382], ["O", 0.3722, 0.0208, 0.7471], ["Ga", 0.1912, 0.6641, 0.6537], ["O", 0.0065, 0.9927, 0.9626], ["N", 0.726, 0.7045, 0.7929], ["Zr", 0.2965, 0.3063, 0.8205], ["O", 0.1589, 0.3782, 0.9601], ["O", 0.1046, 0.8455, 0.9086], ["O", 0.4991, 0.006, 0.6359], ["O", 0.343, 0.666, 0.6343], ["O", 0.1707, 0.6457, 0.7401], ["Ga", 0.0307, 0.6544, 0.7578], ["Zr", 0.6984, 0.5635, 0.8225], ["Ga", 0.3246, 0.9808, 0.9449], ["O", 0.6906, 0.1473, 0.8799], ["O", 0.4887, 0.9811, 0.9591], ["O", 0.4991, 0.5126, 0.6364], ["Ga", 0.9935, 0.7211, 0.8815]]}, "definitions": "The barrier for holes is the channel's valence edge less the insulator's, and that for electrons is the insulator's conduction edge less the channel's. By our own rule, the glass's valence edge passes over one filled level for every 20 anions, which in oxides usually puts it 0.2 to 0.7 eV under the highest, and with nitrogen can put it further. Its conduction edge passes over up to as many empty levels that are spread over fewer than ten atoms.", "run_times": ["r²SCAN and HSE06 on the channel's crystal (4 atoms): 11 s on 16 vCPUs (Intel Xeon).", "melt, quench and vibrations of the glass with PET-MAD, 6 runs (112 atoms): 2,279 to 2,436 s each on 4 vCPUs (AMD EPYC).", "r²SCAN relaxation of the glass in the DFT code, 6 runs (112 atoms): 218 to 1,374 s each on 16 vCPUs (AMD EPYC, Intel Xeon).", "levels of the glass in the DFT code, once with HSE06 and twice with dielectric-dependent PBE0, 6 runs (112 atoms): 276 to 1,089 s each on 16 vCPUs (AMD EPYC, Intel Xeon).", "melt and quench of the insulator on the channel with PET-MAD, 10 runs (294 atoms): 595 to 1,706 s each on 16 vCPUs (AMD EPYC, Intel Xeon).", "r²SCAN relaxation of the stack in the DFT code, 10 runs (384 atoms): 383 to 721 s each on 16 vCPUs (AMD EPYC, Intel Xeon)."]}